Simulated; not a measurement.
{"formula": "Cd4Se3S", "space_group": "Pmn2_1", "property": "doping limits", "method": {"name": "r²SCAN+rVV10 supercells of the charged native defects, at one k-point, corrected for their size, and set against HSE06's band edges", "program": "VASP 6.6.1, with our DFT code for the band edges and the permittivity, and pydefect 0.10.1 for the correction", "known_error": "Where two crystals' limits differed by 0.75 eV or more, the one with the lower value had reached the higher measured carrier density in 26 of 26 p-type pairs, mostly against three oxides, and 36 of 47 n-type ones, and in wide gaps the limits can be too hopeful by 0.7 eV or more."}, "notes": ["The limits are from vacancies of Cd, Se and S; interstitial Cd, Se and S; the antisites S on Cd, Se on Cd, Cd on S and Cd on Se. Net charges are in brackets, with any spin. With its electrons paired, each is taken at its usual charges, or, if it has none, at growing charges of both signs, up to one that is too great for it, and beyond 4 only as far as its ions' full charges lead. Unpaired electrons are tried where one of those states has a level for them. A listed state needn't be the defect's stable one anywhere in the gap, and at a high charge may include carriers that the host traps beside it. The supercell has 48 atoms, and its images lie 10.2 Å apart. There, at one mean-value k-point, away from Γ, VASP relaxed 69 defect structures with PBEsol, and then, with r²SCAN+rVV10, each defect's best at each charge that it held. A relaxation stops, often at its first step in the second functional, once it is predicted to gain under 4 meV more in the first or 8 meV in the second, and that gain is counted. One that runs out of steps may have up to 50 meV left. The size correction (after Kumagai and Oba) uses a static permittivity of 9.2 to 9.8 by axis.", "A limit is the Fermi level at which the first of these native defects costs nothing, and says nothing of whether a dopant dissolves or is shallow.", "The remaining notes are on the crystal's structure and ground state.", "The gap in r²SCAN+rVV10 is typically 20 to 30% too narrow, by our tests."], "caution": "Some of these results are doubtful; see the notes after them.", "values": {"host_band_gap_eV": 1.72, "p_type_limit_above_valence_band_eV": -0.14, "n_type_limit_below_conduction_band_eV": -0.86, "growth_for_these_limits": "the best for each doping"}, "structure": {"cell": {"a": 8.544, "b": 7.399, "c": 6.966}, "sites": [["Cd", "2a", 0, 0.1551, 0], ["Cd", "2a", 0, 0.83, 0.4846], ["Cd", "4b", 0.2437, 0.6707, 0.0009], ["Se", "2a", 0, 0.1633, 0.6203], ["Se", "4b", 0.2491, 0.3324, 0.1211], ["S", "2a", 0, 0.8316, 0.1202]], "relaxed_in": "r²SCAN+rVV10", "starting_structure": "a calculated one from the Alexandria database"}, "ground_state": {"method": "r²SCAN+rVV10", "program": "our DFT code", "energy_above_hull_meV_per_atom": 2, "magnetic_order": "none"}, "notes_on_the_results": {"notes": ["Aligned by the mean electrostatic potential, HSE06's valence-band top lies 0.29 eV below r²SCAN+rVV10's, and its conduction-band bottom 0.25 eV above r²SCAN+rVV10's, whose gap is 1.19 eV with the supercell's settings. The chemical potentials are bounded by the crystal's competing phases, calculated in our DFT code with r²SCAN+rVV10 at 0 K. Any lower form of its own formula is ignored. These energies put the crystal 2 meV per atom above its competing phases of other formulas, which is within the functional's error, so it is taken as level with them, which narrows the chemical potentials' range or fixes them.", "p-type limit: −0.14 eV, counted from the valence-band top into the gap, and so inside the band. Only with the Fermi level there would interstitial Cd (2+) cost nothing. By HSE06's edges that is too near the edge to tell whether p-type doping is hindered. This is with chemical potentials, counted from the elements at 0 K, of −1.45 eV for Cd, 0.00 eV for Se and −0.12 eV for S, in equilibrium with elemental Se, solid CdS from the Materials Project and solid CdSe from the Materials Project.", "In that growth, with the Fermi level at the valence-band top, the formation energies, in the order in which the donors would pin it, are 0.27 eV for interstitial Cd (2+), 0.78 eV for Se on Cd (2+), 0.94 eV for the Se vacancy (2+), 0.97 eV for the S vacancy (2+), 1.54 eV for S on Cd (2+), 3.52 eV for Cd on S (4+), 3.62 eV for Cd on Se (4+), 0.97 eV for Se on Cd (+, spin 1/2), 2.93 eV for Cd on S (3+, spin 1/2), 3.06 eV for Cd on Se (3+, spin 1/2), 2.50 eV for Cd on S (2+), 2.54 eV for Cd on Se (2+), 1.68 eV for S on Cd (+, spin 1/2), 1.77 eV for interstitial Cd (+, spin 1/2), 3.89 eV for Cd on S (+, spin 1/2) and 3.94 eV for Cd on Se (+, spin 1/2). Where a defect costs more at a greater charge, by these energies it never takes that charge with the Fermi level in the gap. Interstitial Cd (2+) has 5 Se at 2.76 to 3.11 Å, 3 Cd at 3.08 Å and 1 S at 3.22 Å.", "n-type limit: −0.86 eV, counted from the conduction-band bottom into the gap, and so inside the band. Only with the Fermi level there would the Cd vacancy (2−) cost nothing. This is with chemical potentials, counted from the elements at 0 K, of 0.00 eV for Cd, −1.45 eV for Se and −1.57 eV for S, in equilibrium with elemental Cd, solid CdS from the Materials Project and solid CdSe from the Materials Project.", "In that growth, with the Fermi level at the conduction-band bottom, the formation energies, in the order in which the acceptors would pin it, are 1.71 eV for the Cd vacancy (2−), 2.15 eV for the S vacancy (2−), 2.26 eV for the Se vacancy (2−), 1.61 eV for the S vacancy (−, spin 1/2), 3.36 eV for interstitial S (2−), 3.48 eV for Cd on Se (2−), 5.45 eV for Cd on Se (3−, spin 1/2), 1.83 eV for the Se vacancy (−, spin 1/2), 3.67 eV for interstitial Se (2−), 7.44 eV for Cd on Se (4−), 3.73 eV for Cd on S (2−), 7.46 eV for Cd on S (4−), 2.71 eV for Cd on Se (−, spin 1/2), 2.78 eV for Cd on S (−, spin 1/2), 2.91 eV for the Cd vacancy (−, spin 1/2), 3.51 eV for interstitial S (−, spin 1/2) and 3.64 eV for interstitial Se (−, spin 1/2). Where a defect costs more at a greater charge, by these energies it never takes that charge with the Fermi level in the gap. Around the Cd vacancy (2−), its nearest S (at first 2.54 Å away) moves about 0.15 Å inwards, and its 3 nearest Se (at first 2.64 Å away) move about 0.25 Å inwards.", "S on Cd (4+), S on Cd (3+), Se on Cd (4+) and Se on Cd (3+) are left out, since each doesn't hold that charge here, and takes electrons from the valence band or from distant atoms. Cd on S (3−) is left out, since it doesn't hold that charge here, and gives electrons to the conduction band or to distant atoms. Whether a defect holds a charge was tested only in PBEsol or r²SCAN, so a state that is left out might be held with the Fermi level between r²SCAN's band edge and HSE06's. Both limits lie beyond r²SCAN's own band edges, so such a state could pin the Fermi level sooner. A hole or an electron in a wide orbital that is made of a band's own states is taken to move with that band's edge from r²SCAN to HSE06. The formation energies above include that change, which is 0.29 eV for the Cd vacancy (−, spin 1/2), 0.49 eV for Cd on S (4−), 0.49 eV for Cd on Se (4−) and 0.25 eV for Cd on Se (3−, spin 1/2). Far inside a band, a charge state that wasn't calculated can form first. So may one that the defect doesn't hold at the band's edge. Such a limit can therefore be too hopeful, by up to about 1 eV."]}, "run_times": {"this_property": ["Our DFT code, r²SCAN single point, 2 runs (16 atoms): 14 s (24 k-points) and 53 s (96 k-points) on 4 vCPUs (AMD EPYC).", "Our DFT code, r²SCAN single point with band energies (16 atoms, 24 k-points, bands at 54 k-points): 22 s on 16 vCPUs (AMD EPYC).", "Our DFT code, r²SCAN single point with band energies, 2 runs (16 atoms, bands at 4 k-points): 22 s (24 k-points) and 43 s (54 k-points) on 4 vCPUs (AMD EPYC).", "Our DFT code, HSE06 single point (16 atoms, 36 k-points): 3.8 min on 16 vCPUs (AMD EPYC).", "Our DFT code, r²SCAN DFPT Γ-point phonons, permittivity and Born charges with their ground state (16 atoms, 54 k-points, 250-point k-mesh for the density and further k-points of its own for the field's response): 6.5 min on 16 vCPUs (AMD EPYC).", "pydefect, finite-size charge corrections, 102 runs: 2 to 3 s each on 4 vCPUs, summing to 3.6 min.", "Its runs, timed or not, include those on the perfect crystal, and any on an element, but not those behind its hull of competing phases."]}}